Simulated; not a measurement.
{"formula": "La4Cu3MoO12", "space_group": "P2_1/m", "property": "surface energy and band edges", "of": {"face": "(0 0 1)", "termination": "O, with La2MoO5 at 0.39 Å beneath it as cut"}, "method": {"name": "r²SCAN on a slab, with HSE06 for the band edges that are marked so", "program": "dft", "known_error": "Magnets with a gap are untested, and on ten faces of other crystals ionisation energies were on average 0.8 eV too low in r²SCAN and 0.4 eV off in HSE06, and up to 1.7 and 1.1 too low."}, "notes": ["The slab was started in the crystal's magnetic order, and no other was tried at the face.", "The band edges are the crystal's own, and leave out the face's states in the gap.", "The moments are sizes, for each element's outermost atoms, however deep those lie. Each is within a sphere whose radius is about 0.4 of its atom's shortest bond, so a change in that bond at the face changes the value by that alone.", "The cut breaks 10.7 La–O (2.49 to 2.50 Å) and 2.7 Mo–O (1.82 Å) bonds per nm², for the two new faces together.", "The slab's atoms weren't shaken in DFT, so any distortion that orders the orbitals at the face may have been missed. In our tests with a U on six faces whose ions have a choice of orbitals, shaking lowered two surface energies, by 12 and 23%.", "The slab is bare and stoichiometric. A learned potential (PET-OMat) chose its cut and starting positions, from which r²SCAN relaxed it, with its middle held. A reconstruction may have been missed.", "The remaining notes are on the crystal's structure and ground state.", "r²SCAN can choose the wrong magnetic order, or give one to a crystal that really has none."], "caution": "Some of these results are doubtful; see the notes after them.", "values": {"surface_energy_J_per_m2": 0.74, "ionisation_energy_eV": 5.26, "electron_affinity_eV": 4.32, "ionisation_energy_hse06_eV": 6.4, "electron_affinity_hse06_eV": 3.39, "gap_at_face_eV": 0.39, "filled_surface_states_above_valence_top_eV": 0.55, "tensile_surface_stress_averaged_over_directions_N_per_m": 0.4, "outer_atoms_move_out_from_slab_middle_A": {"O": -0.7}, "moment_within_spheres_of_topmost_atoms_μB": {"Cu": 0.56}, "their_moment_within_spheres_in_the_crystal_μB": {"Cu": 0.56}}, "structure": {"cell": {"a": 6.904, "b": 10.875, "c": 7.952, "beta": 90.02}, "sites": [["La", "4f", 0.2384, 0.0008, 0.1304], ["La", "4f", 0.2498, 0.5033, 0.6202], ["Cu", "2e", 0.1093, 0.25, 0.8376], ["Cu", "2e", 0.1104, 0.25, 0.4139], ["Cu", "2e", 0.5403, 0.25, 0.6335], ["Mo", "2e", 0.5816, 0.25, 0.1214], ["O", "2e", 0.2577, 0.25, 0.6259], ["O", "2e", 0.3175, 0.25, 0.1237], ["O", "2e", 0.7132, 0.25, 0.3192], ["O", "2e", 0.7132, 0.25, 0.9233], ["O", "4f", 0.0823, 0.0839, 0.8714], ["O", "4f", 0.0844, 0.0851, 0.3787], ["O", "4f", 0.4155, 0.5847, 0.3727], ["O", "4f", 0.4181, 0.5752, 0.8778]], "relaxed_in": "r²SCAN", "starting_structure": "a measured one from the Crystallography Open Database", "slab": {"atoms": 120, "thickness_A": 23.9, "surface_cell": {"a": 6.9, "b": 10.87, "gamma": 90.0}}}, "ground_state": {"method": "r²SCAN", "program": "dft", "energy_above_hull_meV_per_atom": 21, "magnetic_order": "antiferromagnetic", "kind_of_order_is_decided_in_this_method": false}, "notes_on_the_results": {"notes": ["Relaxing moves O atoms by up to 2.9 Å, so the values are of a face that has rearranged, and may no longer end as it was cut.", "Another cut of this face gives 0.82 J/m².", "The remaining notes are on the crystal's structure and ground state.", "The crystal's relaxation began in space group Pm with 40 atoms in the primitive cell, and ended within 0.03 Å of the higher symmetry of space group P2_1/m.", "The magnetic order is undecided, since the lowest states are too close to rank with confidence.", "A non-collinear magnetic order, of which none was calculated, is likely to be lower.", "Without a U, the gap in r²SCAN of a compound with moments on an open d shell can be several times too narrow."]}, "run_times": {"this_property": ["The learned potential PET-OMat, first guess at the structure, which DFT may not use (40 atoms): 11 s on 4 vCPUs (AMD EPYC).", "The learned potential PET-OMat, screening and relaxations of candidate slabs, 4 runs: from 2.6 min (at most 96 atoms, 1 face) to 8.8 min (at most 200 atoms, 6 faces) on 16 vCPUs (AMD EPYC), summing to 22 min.", "r²SCAN relaxation in a fixed cell, 10 runs (spin-polarised, cell with vacuum): from 2.7 min (80 atoms, 9 k-points, 6 steps) to 9.0 min (120 atoms, 12 k-points, 5 steps) on 16 vCPUs (AMD EPYC), summing to 55 min.", "r²SCAN single point, 18 runs (spin-polarised): from 62 s (40 atoms, 60 k-points) to 7.5 min (120 atoms, 15 k-points, cell with vacuum) on 16 vCPUs (AMD EPYC), summing to 53 min.", "r²SCAN single point with band energies, 7 runs (spin-polarised): from 23 s (40 atoms, 12 k-points, bands at 1 k-point) to 12 min (120 atoms, 15 k-points, bands at 17 k-points, cell with vacuum) on 16 vCPUs (AMD EPYC), summing to 47 min.", "HSE06 single point with band energies (40 atoms, 12 k-points, bands at 2 k-points, spin-polarised): 87 s on 32 vCPUs (AMD EPYC).", "HSE06 single point, 5 runs (80 atoms, 6 k-points, spin-polarised, cell with vacuum): 12 to 20 min each on 16 vCPUs (AMD EPYC), summing to 79 min.", "Together these used 69 vCPU-hours.", "These runs were for 5 cuts of its faces together."]}}